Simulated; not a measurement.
{"formula": "MgZr2Pd2", "space_group": "P4/mbm", "property": "optical response and colour of a metal", "method": {"name": "r²SCAN", "program": "dft", "known_error": "In our tests on 21 metals, its reflectance near 633 nm missed the measured one by 4 percentage points in the median, but by 19 to 28 in copper, TiN and AuAl₂, and in an earlier test by 38 in VN."}, "notes": ["The spectrum is that of independent particles, without local fields or spin–orbit coupling. The free electrons' damping isn't calculated, but taken as 0.1 eV. The transitions between bands are smeared by 0.1 eV, and their lifetimes, which would smooth peaks and dips, are left out.", "A reflectance is a flat surface's at normal incidence, and the colour is that of its mirror reflection in daylight. They and ε are means over polarisations. The film is free-standing and has that mean ε, and the sunlight is AM1.5G. The sphere is far smaller than the wavelength, and a value for a range is a mean over photon energy.", "The lowest plasmon is taken as the first energy at which ε₁ rises through zero with an ε₂ under 2, or under 5 if that zero is sharp. The strongest peak of energy loss can lie far higher. Over 8 eV ε₁ often grazes zero, so the plasmon can be many eV wide, and another zero could have counted. Its energy hasn't been tested against measurement."], "structure": {"cell": {"a": 7.61, "c": 3.341}, "sites": [["Mg", "2a", 0, 0, 0], ["Zr", "4h", 0.1689, 0.6689, 0.5], ["Pd", "4g", 0.3703, 0.8703, 0]], "relaxed_in": "r²SCAN", "starting_structure": "a calculated one from the Alexandria database"}, "values": {"unscreened_plasma_energy_of_free_electrons_eV": 3.24, "least_unscreened_plasma_energy_over_polarisations_eV": 2.81, "polarisation_of_plasmon_and_onset": "along c", "lowest_plasmon_eV": 13.02, "interband_onset_eV": null, "reflectance_percent": {"450 nm": 55, "550 nm": 55, "633 nm": 54, "650 nm": 54}, "permittivity_at_633_nm": {"ε1": 1.1, "ε2": 21}, "interband_ε2": {"0.5 eV": 80, "0.75 eV": 56, "1 eV": 41, "1.25 eV": 30, "1.5 eV": 20, "2 eV": 22, "3 eV": 12, "5 eV": 8.9}, "colour_CIELAB": {"L*": 79, "a*": 0, "b*": 1, "C*": 1}, "sunlight_absorbed_by_an_opaque_piece_percent": 41, "daylight_through_a_10_nm_film_percent": 22, "width_of_hyperbolic_range_eV": 0.0, "absorption_of_a_small_sphere_in_water_um2_per_um3": {"400 to 700 nm": 16, "700 to 1350 nm": 5.4}, "mean_interband_ε2_from_800_to_2500_nm": 43}, "ground_state": {"method": "r²SCAN", "program": "dft", "energy_above_hull_meV_per_atom": 0, "magnetic_order": "none"}, "notes_on_the_results": {"notes": ["The free electrons' plasma energy is 3.24 eV (2.8 across c and 4.0 along c). The plasmon is given for light polarised along c, where the crystal conducts best. That polarisation's ε₁ first rises through zero at 2.33 eV, but with an ε₂ of 17 that is too damped to count as a plasmon. The lowest zero that is sharp, or has little loss, is the plasmon at 13.02 eV.", "Up to 8 eV, the mean ε₂ of the transitions between bands has a local peak of 10 at 5.4 eV. For light polarised along c, the ε₂ of the transitions between bands is already over 1 at 0.3 eV, the lowest energy that is looked at, so no onset is given. A clear window, in which it stays under 1 just above the plasmon, is looked for only where the plasmon lies under 5 eV.", "At 633 nm, by axis, ε is 2.3 + 22i across c and −1.5 + 21i along c. Depending on the polarisation, it reflects 53% across c and 56% along c, a contrast of 2 points by the unrounded values.", "The absorption of a small sphere of it in water has no strong, clear peak between 0.5 and 5 eV, but rises to 51 μm² per μm³ by 5 eV. The sphere's plasmon needs ε₁ near −3.5 and a small ε₂.", "From 3.88 eV to 5.38 eV, ε₁ is negative for one polarisation and positive for another, and that is the widest of several such stretches. But to count as hyperbolic it has to be larger in size than ε₂ in both, and no such range is 0.05 eV wide. Within that stretch it comes nearest at 4.24 eV, where ε is 1.2 + 8.1i across c and −3.3 + 8.0i along c."]}, "run_times": {"this_property": ["r²SCAN single point with independent-particle optics (10 atoms, 288 k-points, 144-point k-mesh for the optics, 169 bands, k·p interpolation between the k-points): 1.9 min on 4 vCPUs (Intel Xeon)."]}}